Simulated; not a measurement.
{"formula": "Ba6Sn2NS", "space_group": "Fm-3m", "property": "orbital make-up of the electronic states", "method": {"name": "r²SCAN+rVV10, with Löwdin's projections of the states", "program": "our DFT code", "known_error": "In our tests on 61 crystals, our DFT code and VASP agreed within 0.05 eV on a centre and 1 point on a share nine times in ten, but another choice of orbitals often changes a share by 10 to 60% of itself, and typically moves a centre by 0.1 eV, or by 0.3 for an early metal's d and 0.7 for a metal's p."}, "notes": ["Our DFT code projects the states on free atoms' orbitals, made orthogonal by Löwdin's method, and our own script averages over energy, so counts and shares are approximate.", "A shell's centre is the mean energy of the middle 80% of its filled states, over all its element's atoms, and its marks are the means around their 10% and 90% points. Its count includes its share of the bonds, so a formally empty shell has one too.", "What a shell has below the lowest energy that is counted, as in the 2s bands of N, O and F, is left out, so its count can be short.", "Energies are from the Fermi level, and states are counted down to −12 eV, or −17 for Ba 5p and Sn 5s. A shell may have gaps between its marks, so its centre is a mean and needn't be a level. Weight in a distant band can pull a mark far out, and the centre too.", "Densities of states are of both spins, and are converged to about 5%, except beside narrow peaks and in dips. Those at the Fermi level are averaged over about 0.1 eV, so beside a steep edge they take in its tail.", "The rest of the states lies in shells that aren't named, such as most elements' outer s, or in no orbital, as between the atoms. Most metals' empty p shells aren't projected on, so their neighbours' counts and shares take in part of that weight.", "The empty d shell of Ba is projected on for the shares, and not for the counts.", "The d shell of Ba is wide enough to take in part of the neighbours' states, so its weight at the Fermi level can be too high.", "These states are calculated without spin–orbit coupling, which would split Ba 5p and Sn 5p."], "caution": "The crystal's structure or ground state is in some doubt; see the notes after the results.", "structure": {"cell": {"a": 11.463}, "sites": [["Ba", "24e", 0.2359, 0, 0], ["Sn", "8c", 0.25, 0.25, 0.25], ["N", "4a", 0, 0, 0], ["S", "4b", 0.5, 0.5, 0.5]], "relaxed_in": "r²SCAN+rVV10", "starting_structure": "a calculated one from the Alexandria database"}, "values": {"filled_shells": {"Ba 5p": {"electrons_per_atom": 6.0, "centre_eV": -13.47, "lower_mark_eV": -14.1, "upper_mark_eV": -12.7}, "Sn 5s": {"electrons_per_atom": 1.8, "centre_eV": -5.84, "lower_mark_eV": -6.0, "upper_mark_eV": -5.8}, "Sn 5p": {"electrons_per_atom": 4.0, "centre_eV": -0.41, "lower_mark_eV": -1.0, "upper_mark_eV": -0.1}, "N 2p": {"electrons_per_atom": 4.8, "centre_eV": -1.11, "lower_mark_eV": -1.9, "upper_mark_eV": -0.9}, "S 3p": {"electrons_per_atom": 5.3, "centre_eV": -3.05, "lower_mark_eV": -3.2, "upper_mark_eV": -1.9}}, "states_at_the_fermi_level_per_eV_per_atom": 0.79, "mean_states_per_eV_per_atom_in_ranges_from_the_fermi_level": {"−1.5 to 0 eV": 1.13, "−0.3 to 0 eV": 1.4, "0 to 0.3 eV": 0.3, "0 to 1.5 eV": 0.19}, "shares_at_the_fermi_level_percent": {"Sn 5p": 62, "Ba 5d": 33, "the rest": 5}, "states_at_the_fermi_level_per_eV_per_atom_of_its_element": {"Ba 5d": 0.43, "Sn 5s": 0.007, "Sn 5p": 2.42, "N 2p": 0.012, "S 3p": 0.01}}, "ground_state": {"method": "r²SCAN+rVV10", "program": "our DFT code", "energy_above_hull_meV_per_atom": 84, "magnetic_order": "ferromagnetic", "kind_of_order_is_decided_in_this_method": false}, "notes_on_the_results": {"notes": ["Within 1.5 eV of the Fermi level the density of states, per eV and atom and averaged over about 0.1 eV, is highest (1.63) at −0.95 eV. It stays above half of that from −1.38 to −0.73 eV. Within 1.5 eV of the Fermi level it is lowest (0.002) at +0.70 eV.", "The remaining notes are on the crystal's structure and ground state.", "The magnetic order is undecided, since the lowest states are too close to rank with confidence. DFT often gives a metal weak moments that the real one lacks, so this one's may not be real."]}, "run_times": {"this_property": ["Our DFT code, r²SCAN+rVV10 single point with density of states, 2 runs (10 atoms, 6×6×6 k-mesh, 10×10×10 k-mesh for the density of states, spin-polarised): 37 to 43 s each on 16 vCPUs (AMD EPYC).", "Of these, the runs added for the analysis of the shells (methods run: r²SCAN+rVV10) used 9.9 vCPU-minutes.", "Of these, the runs added for the analysis of the Fermi level (methods run: r²SCAN+rVV10) used 11 vCPU-minutes.", "A calculation may also rest on runs that weren't added for it."]}}